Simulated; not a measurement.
{"material": "amorphous W₆₂Zr₂₁N₁₇", "family": "amorphous metals", "design": {"base": "W", "second": "Zr", "second_percent": 21, "third": "N", "third_percent": 17, "fourth": null, "fourth_percent": 0}, "nominal_atomic_percent": {"N": 17.0, "W": 62.0, "Zr": 21.0}, "method": "One cell of this glass, which learned potentials quenched from the melt and DFT then relaxed. One cell's values scatter about the glass's. Where there is nitrogen, springs keep its atoms from pairing while a cell is hot, so a real melt might lose that nitrogen as gas. So fast a quench leaves more disorder than a real glass has, and the composition may really crystallise or unmix. VASP then calculated the cells in r²SCAN at one k-point, without spin. A cell counts as relaxed if no force is over 0.15 eV/Å. For the moduli, our DFT code relaxed the atoms of this cell further, to a tolerance of 0.01 eV/Å, in r²SCAN at one k-point, at VASP's volume and with spin treated as in VASP. No atom moved by more than 0.03 Å. Our DFT code then relaxed the atoms again under each of six strains, at ±1%. A cell gives no moduli if an atom then moves by over 0.15 Å. One k-point is coarse for a metal, so a finer mesh could move the moduli either way. The moduli are Voigt's averages, an upper bound. Neighbours are counted within the mean of their solid-angle shells (but within 0.4 Å of the sum of their covalent radii for a pair with N), and their means are over the atoms. The mean bond length averages each kind of bond's median. The formation energy is from the elements' crystals and molecules, whose runs had their own cutoff and k-meshes, with no correction.", "check_against_measurements": {"summary": "Against measurements on amorphous metals, this method's mean error, and its root-mean-square error in a change, were: density 3% high and 9% (31 cases); Young's modulus 9% low and 17% (58 cases, and 2 with no value). Over amorphous materials of all sorts, they were 1% high and 2% for 50 bond lengths, and 1% high and 13% for 53 coordination numbers. No formation energy or thermal conductivity was compared. Magnetisations were compared almost only for alloys rich in Fe, Co and Ni. The spins start parallel, so a dilute alloy can keep a moment here and really be no ferromagnet, as Co₄₅Y₅₅ did, with 0.12 T. Moduli for which DFT relaxed the atoms under strain, as here, weren't compared with measurements. In those that were, a learned potential proposed how the atoms shift, which relaxes them less fully, and so gives stiffer values. So this record's method is probably further below measured moduli, on average, than that comparison shows.", "properties": {"density": {"bar": "missed, with an error in a change of 9%, against a bar of 5.5% and 80% for predicting no change", "least_change_taken_as_resolved": "10%"}, "Young's modulus": {"bar": "unchecked", "least_change_taken_as_resolved": "22%"}}}, "known_limit": "The mean bond length averages each kind of bond's median length, by their numbers. So it isn't a true mean, and can't show a tail of long bonds.", "atoms_in_the_cell": {"N": 16, "W": 61, "Zr": 21}, "density_g_per_cm3": 14.021, "youngs_modulus_gpa": 153.168, "mean_coordination": 11.429, "mean_bond_length_angstrom": 2.862, "formation_energy_ev_per_atom": -0.076, "bulk_modulus_gpa": 205.647, "shear_modulus_gpa": 55.663, "failures": [], "structure_from_the_learned_potential": {"cubic_cell_side_angstrom": 11.647, "positions_angstrom": {"N": [[0.979, 1.612, 6.18], [10.218, 10.019, 6.686], [11.087, 3.736, 8.863], [0.536, 4.492, 3.877], [5.11, 2.849, 0.371], [1.454, 0.434, 2.461], [11.128, 10.263, 9.148], [5.622, 3.979, 9.659], [5.781, 1.332, 5.409], [9.158, 0.681, 7.521], [8.739, 11.494, 2.242], [4.641, 4.154, 3.108], [6.985, 5.102, 1.538], [4.308, 1.274, 8.612], [10.638, 0.969, 4.105], [4.856, 11.163, 2.015]], "W": [[4.445, 9.682, 10.383], [4.422, 2.565, 4.529], [6.705, 2.654, 10.76], [9.097, 6.982, 10.499], [4.143, 10.944, 7.805], [9.129, 10.668, 8.662], [5.625, 6.038, 2.802], [11.565, 0.173, 10.468], [3.415, 0.712, 2.796], [7.442, 5.037, 9.421], [11.407, 8.96, 2.452], [2.961, 7.257, 10.54], [8.493, 4.167, 0.359], [10.174, 6.701, 1.152], [7.683, 9.462, 10.626], [10.381, 4.12, 4.941], [4.023, 8.075, 8.019], [1.543, 4.798, 8.852], [1.651, 4.306, 0.196], [9.828, 6.594, 5.832], [10.659, 8.407, 8.224], [2.704, 9.368, 6.054], [4.176, 9.734, 3.374], [3.66, 4.994, 6.543], [0.332, 6.878, 10.257], [4.135, 7.716, 1.48], [5.886, 6.361, 7.331], [9.63, 1.62, 5.784], [1.735, 1.435, 0.605], [8.685, 9.54, 1.519], [8.118, 4.686, 6.649], [7.162, 6.939, 5.218], [5.601, 9.305, 5.778], [4.149, 5.35, 9.062], [11.512, 3.032, 7.04], [10.846, 2.353, 0.36], [7.41, 2.578, 4.975], [1.549, 10.575, 3.948], [7.347, 7.068, 0.91], [4.167, 7.212, 4.951], [3.543, 3.074, 1.618], [8.46, 9.094, 6.183], [0.807, 2.353, 9.693], [1.509, 7.317, 7.761], [2.066, 8.035, 3.521], [10.347, 5.557, 8.142], [5.827, 9.759, 0.921], [9.161, 7.947, 3.585], [11.423, 6.455, 3.519], [4.241, 11.595, 5.345], [1.264, 6.928, 1.061], [6.453, 9.441, 8.31], [5.957, 7.445, 10.2], [6.556, 8.537, 3.263], [11.248, 4.33, 1.971], [10.769, 4.592, 10.667], [5.98, 0.376, 9.604], [4.83, 0.741, 0.396], [5.765, 4.719, 5.008], [8.187, 7.381, 8.093], [2.805, 0.309, 9.999]], "Zr": [[8.467, 5.171, 3.267], [0.813, 2.215, 4.105], [9.561, 10.735, 4.216], [5.187, 5.138, 0.032], [9.217, 2.313, 8.965], [7.112, 0.131, 6.685], [5.788, 3.037, 7.653], [0.01, 11.596, 7.251], [10.773, 9.264, 11.19], [2.641, 5.165, 3.24], [2.739, 2.115, 7.174], [2.249, 9.996, 0.838], [11.559, 8.737, 5.495], [1.637, 9.597, 9.112], [3.749, 2.795, 10.208], [8.414, 0.439, 0.044], [1.071, 5.457, 5.872], [6.656, 0.006, 3.223], [9.217, 2.072, 2.76], [11.087, 11.628, 1.839], [6.355, 3.069, 2.197]]}}, "structure_relaxed_by_dft": {"cubic_cell_side_angstrom": 11.651, "positions_angstrom": {"N": [[0.963, 1.494, 6.164], [10.429, 9.996, 6.307], [11.143, 3.783, 8.858], [0.491, 4.411, 3.879], [5.149, 2.825, 0.448], [1.515, 0.332, 2.399], [11.07, 10.288, 9.055], [5.58, 3.963, 9.728], [5.824, 1.43, 5.49], [9.194, 0.6, 7.534], [8.754, 11.559, 2.244], [4.584, 4.324, 3.048], [6.965, 5.138, 1.49], [4.345, 1.275, 8.671], [10.629, 1.022, 4.059], [5.01, 11.215, 2.113]], "W": [[4.427, 9.698, 10.391], [4.437, 2.619, 4.597], [6.696, 2.676, 10.817], [9.071, 7.034, 10.445], [4.229, 10.978, 7.775], [9.039, 10.74, 8.846], [5.122, 6.449, 3.09], [11.471, 0.203, 10.444], [3.459, 0.639, 2.796], [7.369, 5.082, 9.427], [11.48, 8.93, 2.416], [2.958, 7.241, 10.468], [8.5, 4.223, 0.298], [10.099, 6.752, 1.106], [7.669, 9.424, 10.675], [10.351, 4.118, 4.946], [4.116, 8.18, 8.125], [1.551, 4.72, 8.785], [1.637, 4.189, 0.214], [9.81, 6.581, 5.814], [10.635, 8.399, 8.177], [2.833, 9.352, 6.055], [4.314, 9.607, 3.315], [3.537, 4.592, 6.603], [0.238, 6.993, 10.228], [4.121, 7.777, 1.153], [5.825, 6.313, 7.356], [9.627, 1.596, 5.834], [1.733, 1.398, 0.601], [8.709, 9.625, 1.593], [8.051, 4.725, 6.642], [7.084, 7.105, 5.308], [5.599, 9.365, 5.758], [4.214, 5.354, 9.058], [11.484, 3.023, 6.999], [10.867, 2.337, 0.318], [7.419, 2.683, 5.012], [1.725, 10.416, 3.857], [7.291, 7.078, 1.037], [3.907, 7.023, 5.412], [3.544, 3.014, 1.659], [8.576, 9.139, 6.192], [0.829, 2.317, 9.671], [1.716, 7.156, 7.884], [2.245, 7.882, 3.408], [10.351, 5.62, 8.143], [5.864, 9.81, 0.878], [9.23, 7.915, 3.593], [11.388, 6.446, 3.428], [4.322, 11.651, 5.31], [1.247, 6.793, 0.943], [6.473, 9.515, 8.289], [5.976, 7.424, 10.253], [6.686, 8.577, 3.233], [11.165, 4.34, 1.931], [10.841, 4.681, 10.678], [6.026, 0.373, 9.642], [4.779, 0.702, 0.379], [5.736, 4.816, 4.981], [8.163, 7.42, 8.058], [2.849, 0.29, 10.021]], "Zr": [[8.357, 5.228, 3.277], [0.834, 2.162, 4.159], [9.701, 10.71, 4.261], [5.142, 5.162, 0.192], [9.276, 2.324, 8.968], [7.176, 0.176, 6.67], [5.752, 2.981, 7.667], [11.54, 11.57, 7.201], [10.725, 9.333, 11.19], [2.448, 5.053, 3.123], [2.688, 1.944, 7.229], [2.132, 9.966, 0.788], [0.108, 8.622, 5.448], [1.622, 9.643, 9.052], [3.716, 2.823, 10.253], [8.499, 0.448, 0.003], [1.08, 5.513, 5.773], [6.726, 0.036, 3.293], [9.199, 2.106, 2.773], [11.101, 0.024, 1.9], [6.341, 3.181, 2.27]]}}, "run_times": ["tight r²SCAN relaxation in our DFT code, 6 runs (98 to 105 atoms): 40 to 105 s each on 16 vCPUs (AMD EPYC, Intel Xeon).", "r²SCAN relaxations in our DFT code at a strain of each sign, 18 runs (98 to 105 atoms): 74 to 272 s each on 16 vCPUs (AMD EPYC, Intel Xeon)."]}